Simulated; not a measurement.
{"formula": "Ag3Zn7Ga2", "space_group": "P2/m", "property": "Bader charges", "method": {"name": "r²SCAN, with Bader's analysis of the density", "program": "our DFT code", "known_error": "In our tests on over 100 crystals, our DFT code's and VASP's mean charges of an element differed by 0.01 e in the median, and by about 0.3 e at most, in perchlorates, where our DFT code's match a calculation with all the electrons."}, "notes": ["Sites are numbered by element in the order of the structure's list, and are given only where an element's atoms differ by 0.05 e or more.", "A Bader charge is not an oxidation state: in a salt it's usually smaller, and in an alloy it also counts how the atoms share the space.", "Our own script averages the atoms' charges, and gives any maximum of the density on a bond between two like atoms of a non-metal or metalloid to those atoms.", "Electrons between the atoms, as in an electride, count as an atom's unless the density has a maximum there."], "values": {"mean_charges_e": {"Ag": -0.21, "Zn": 0.1, "Ga": -0.04}, "charges_of_unlike_sites_e": {"Ag1": -0.33, "Ag2": -0.16, "Zn1": 0.18, "Zn2": 0.14, "Zn3": 0.06, "Zn4": 0.06}, "mean_basin_volumes_Å3": {"Ag": 18.4, "Zn": 14.5, "Ga": 17.8}}, "structure": {"cell": {"a": 4.489, "b": 2.789, "c": 15.492, "beta": 97.25}, "sites": [["Ag", "1a", 0, 0, 0], ["Ag", "2n", 0.314, 0.5, 0.6171], ["Zn", "1e", 0.5, 0.5, 0], ["Zn", "2m", 0.2304, 0, 0.4584], ["Zn", "2m", 0.4187, 0, 0.1507], ["Zn", "2n", 0.0953, 0.5, 0.8454], ["Ga", "2m", 0.1297, 0, 0.2941]], "relaxed_in": "r²SCAN", "starting_structure": "a calculated one from the Alexandria database"}, "ground_state": {"method": "r²SCAN", "program": "our DFT code", "energy_above_hull_meV_per_atom": 97, "magnetic_order": "none"}, "run_times": {"this_property": ["Our DFT code, r²SCAN single point with Bader charges (12 atoms, 504 k-points): 9 s on 16 vCPUs (AMD EPYC)."]}}